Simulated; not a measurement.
{"formula": "Sr2ZnPdO5", "space_group": "Cmc2_1", "property": "point defect", "of": {"defect": "Zn vacancy"}, "method": {"name": "DD-RSH-CAM supercell at one k-point, with the atoms held where r²SCAN left them after a search in PBEsol, and corrected for its size", "program": "VASP 6.6.1, with our DFT code for the band gap and the permittivities, and pydefect 0.10.1 for the correction"}, "notes": ["Charges from +2 to −2 were calculated, in a supercell of 90 atoms whose images lie 10.3 Å apart. There, at one mean-value k-point, away from Γ, VASP relaxed 38 defect structures with PBEsol, and then, with r²SCAN, the best at each charge that the defect held. A relaxation stops, often at its first step in the second functional, once it is predicted to gain under 4 meV more in the first or 8 meV in the second, and that gain is counted. One that runs out of steps may have up to 50 meV left. The size correction (after Kumagai and Oba) uses a static permittivity of 12.5 to 17.6 by axis.", "Only the nearest neighbours are listed, so longer bonds may be left out.", "The remaining notes are on the crystal's structure and ground state.", "The gap of an oxide of Zn, Cd, In or tetravalent Sn in r²SCAN is often half the real one."], "caution": "Some of these results are doubtful; see the notes after them.", "structure": {"cell": {"a": 3.28, "b": 14.184, "c": 10.296}, "sites": [["Sr", "4a", 0, 0.0998, 0], ["Sr", "4a", 0, 0.1297, 0.3717], ["Zn", "4a", 0, 0.4496, 0.2193], ["Pd", "4a", 0, 0.2174, 0.6521], ["O", "4a", 0, 0.0723, 0.6232], ["O", "4a", 0, 0.2745, 0.0289], ["O", "4a", 0, 0.2989, 0.2735], ["O", "4a", 0, 0.358, 0.678], ["O", "4a", 0, 0.4989, 0.3881]], "relaxed_in": "r²SCAN", "starting_structure": "a calculated one from the Alexandria database"}, "values": {"host_band_gap_eV": 2.94, "stable_charges": [2, 1, 0, -1, -2], "transition_levels": [{"charges": "+2/+1", "above_valence_band_eV": 0.75, "below_conduction_band_eV": 2.19}, {"charges": "+1/0", "above_valence_band_eV": 1.12, "below_conduction_band_eV": 1.82}, {"charges": "0/-1", "above_valence_band_eV": 1.59, "below_conduction_band_eV": 1.36}, {"charges": "-1/-2", "above_valence_band_eV": 2.81, "below_conduction_band_eV": 0.13}]}, "ground_state": {"method": "r²SCAN", "program": "our DFT code", "energy_above_hull_meV_per_atom": 63, "magnetic_order": "none"}, "notes_on_the_results": {"notes": ["VASP then ran DD-RSH-CAM on five of the defect's structures and on the perfect cell, with the atoms held. Those are the states that were stable in r²SCAN or might become so, and the hybrid hasn't tested any other charge. The valence-band top is the perfect cell's highest level, moved by r²SCAN's step from its k-point to the true top, and the gap of 2.9 eV is DD-RSH-CAM's by our DFT code. DD-RSH-CAM's share of exact exchange falls from 100% at short range to 18% at long range, which is the inverse of the crystal's electronic permittivity, and is half way between at 0.3 Å. Where a band edge is made of d levels whose shell isn't full, DD-RSH-CAM's gap can be far too wide: by 1 to 3 eV in the monoxides from MnO to NiO (Liu et al., 2020, J. Phys.: Condens. Matter 32, 015502). In our tests it is 0.7 eV too wide in TiO₂, whose shell is empty, and in LiCoO₂, whose cobalt has no moment, it is 6.5 eV where HSE06 gives 4.2.", "As the Fermi level rises through the gap, the defect's charge goes from +2 to +1, then 0, then −1, then −2. (+2/+1) lies 0.75 eV above the valence-band top and 2.19 eV below the conduction-band bottom. (+1/0) lies 1.12 eV above the valence-band top and 1.82 eV below the conduction-band bottom. (0/−1) lies 1.59 eV above the valence-band top and 1.36 eV below the conduction-band bottom. (−1/−2) lies 2.81 eV above the valence-band top and 0.13 eV below the conduction-band bottom.", "Counting from the valence-band top, the study from r²SCAN's energies, in HSE06's gap of 1.9 eV, has (+2/+1) at 0.32 eV; (+1/0) at 0.82 eV; (0/−1) at 0.91 eV; (−1/−2) at 1.75 eV. That puts (+2/+1) 1.60 eV, (+1/0) 1.10 eV, (0/−1) 1.01 eV and (−1/−2) 0.17 eV below HSE06's conduction-band bottom.", "At a charge of −2, its 4 nearest O (at first 1.87 to 2.21 Å away) move by 0.1 to 0.3 Å outwards. At a charge of −1, with one unpaired electron and 86% of the atoms' spin on one O, its 4 nearest O (at first 1.87 to 2.21 Å away) move about 0.1 Å outwards. At a charge of 0, one O atom nearby moves 1.7 Å, and then has 1 O at 1.37 Å. At a charge of +1, with one unpaired electron and 62% of the atoms' spin on one O, one O atom nearby moves 1.9 Å, into the empty site, and then has 1 O at 1.41 Å. At a charge of +2, one O atom nearby moves 2.0 Å, into the empty site, and then has 1 O at 1.37 Å.", "At a charge of +1, DD-RSH-CAM leaves a force of 2.7 eV/Å, net of any in the perfect cell, on an atom, so that state might gain up to some tenths of an eV by relaxing.", "At a charge of 0 or above, the vacancy's holes can bond the anions around it in many ways. So further starting structures brought those anions together, or moved one towards the empty site. The most promising new structures, if any, were also relaxed in r²SCAN, and count where it finds them clearly lower. A still lower one isn't ruled out. That near the conduction-band bottom, and at so high a charge, (−1/−2) may not lie in the gap at all, given the error of the correction for the cell's size.", "In the study in r²SCAN, the last electron at a charge of −2 is bound hardly more deeply, if at all, than one that traps itself in the perfect crystal, which gains perhaps 0.32 eV with its self-interaction avoided. So it may belong or pass to the host, and that charge may not be stable."], "on_the_method": {"known_error": "This sort of defect wasn't checked systematically, but donors' levels deeper than 0.1 eV were 0.4 eV from measured ones on average, and anion vacancies' 0.2 eV."}}, "run_times": {"this_property": ["Our DFT code, r²SCAN DFPT permittivity and Born charges with their ground state (18 atoms, 120 k-points, further k-points of its own for the field's response): 63 s on 16 vCPUs (Intel Xeon).", "Our DFT code, RPA@r²SCAN dielectric matrix at one q-point with its ground state (18 atoms, 3 k-points, 999 empty bands, 150 eV screening cutoff): 30 s on 16 vCPUs (Intel Xeon).", "Our DFT code, DD-RSH-CAM single point (18 atoms, 80 k-points): 4.2 min on 16 vCPUs (Intel Xeon).", "Our DFT code, DD-RSH-CAM's screened stand-in single point with band energies (18 atoms, 80 k-points, bands at 4 k-points): 4.7 min on 16 vCPUs (Intel Xeon).", "Our DFT code, r²SCAN single point (18 atoms, 81 k-points): 49 s on 4 vCPUs (Intel Xeon).", "Our DFT code, HSE06 single point with band energies (18 atoms, 80 k-points, bands at 4 k-points): 2.2 min on 16 vCPUs (AMD EPYC).", "Our DFT code, r²SCAN single point with band energies (18 atoms, 80 k-points, bands at 4 k-points): 23 s on 4 vCPUs (Intel Xeon).", "Our DFT code, r²SCAN DFPT Γ-point phonons, permittivity and Born charges with their ground state (18 atoms, 120 k-points, further k-points of its own for the field's response): 76 s on 16 vCPUs (AMD EPYC).", "pydefect, finite-size charge corrections, 38 runs: 2 to 3 s each on 4 vCPUs, summing to 83 s.", "Its runs, timed or not, include those on the perfect crystal, and the semilocal search for the defect's structures."]}}